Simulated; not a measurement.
{"material": "amorphous La₀.₇Ti₀.₃O₁.₄₁N₀.₁₆ on GaN", "family": "amorphous insulators on GaN and silicon carbide", "design": {"channel": "GaN", "host": "La", "guest": "Ti", "share": 0.3, "nitrogen": 0.1}, "what": "one periodic stack of amorphous La₀.₇Ti₀.₃O₁.₄₁N₀.₁₆ and GaN(0001), with two interfaces", "formula": "Ga120La27Ti12H18N127O63", "method": "Quenched from the melt with the learned potential PET-MAD, and partly relaxed in r²SCAN with the channel's inner planes held. The barriers use this stack's line-up, HSE06 edges for the channel, and dielectric-dependent PBE0 edges for the vibrating glass. The channel is two mirrored halves, whose backs are capped with hydrogen and face each other across a gap.", "check_against_measurements": {"summary": "Barriers for holes were compared with 18 photoemission values from three groups, mostly of simple oxides on GaN. A change of insulator within one group's values was 0.63 eV off, against 1.03 eV for predicting no change, but among the metal oxides alone it was hardly better than predicting no change. Barriers for electrons failed the same check (1.6 eV off, no better than no change), and oxynitrides, the interface's own dipole and the other properties are unchecked.", "properties": {"barrier for holes": {"bar": "missed, with an error in a change of 0.63 eV, where 0.5 was allowed and predicting no change gives 1.03", "least_change_taken_as_resolved": "0.65 eV"}}, "failed": {"barrier for electrons": "an error in a change of 1.63 eV, against a bar of 0.50 and 1.60 for predicting no change"}}, "known_limit": "Against 12 measured cases on GaN and SiC, ten of this method's conduction edges were within about 0.8 eV, as often high as low. MgO's was about 3 eV too low, and that of an oxide of Al and Ti 1.5 eV too high. So a change in the barrier for electrons between insulators was no better than predicting none.", "caveats": ["By our own rule, a cell is partly crystallised if its cations' strongest Bragg peak is over half a perfect crystal's. Glassy ones have 0.15 to 0.4 of it, and some lie between.", "The hybrid's gaps of these glasses can miss those of real films by about 2 eV either way. Silica's is 9.9 eV against a measured 8.9 (Afanas'ev and Stesmans, 2000), and MgO's barriers on GaN are 2.3 eV for holes and 0.1 for electrons, against a measured 1.2 and 2.8 (Supardan and colleagues, 2019)."], "against_photoemission": "This very pair wasn't compared. In the check's La₂O₃ on GaN, the barrier for holes is 0.97 eV below one group's measured value. Nitrogen moves the valence edge, and this design may miss by another amount.", "quench_ps": 13.8, "partly_crystallised": false, "strongest_bragg_peak_of_the_cations": 0.289, "barriers_ev": {"electrons": 1.126, "holes": 0.547}, "r2scan_gap_at_one_k_point_ev": 2.315, "largest_force_left_ev_angstrom": 0.117, "structure_from_learned_potential": {"lattice_angstrom": [[9.567, 5.524, 0.0], [-9.567, 5.524, 0.0], [0.0, 0.0, 46.527]], "sites_fractional": [["Ga", 0.0002, 0.4975, 0.5921], ["Ga", 0.1646, 0.8342, 0.5998], ["Ga", 0.0009, 0.9979, 0.6039], ["Ga", 0.1755, 0.3393, 0.6022], ["Ga", 0.3253, 0.6667, 0.605], ["Ga", 0.337, 0.1734, 0.6035], ["Ga", 0.5067, 0.5032, 0.6017], ["Ga", 0.6637, 0.8329, 0.6051], ["Ga", 0.4935, 0.9982, 0.6047], ["Ga", 0.6675, 0.3308, 0.6045], ["Ga", 0.8353, 0.6658, 0.6024], ["Ga", 0.8353, 0.1662, 0.6049], ["N", 0.1653, 0.6667, 0.5869], ["N", 0.3327, 0.0043, 0.5891], ["N", 0.1676, 0.1671, 0.5897], ["N", 0.3393, 0.5072, 0.589], ["N", 0.4954, 0.8318, 0.5907], ["N", 0.504, 0.3334, 0.5885], ["N", 0.672, 0.6723, 0.5891], ["N", 0.8332, 0.9995, 0.5905], ["N", 0.6669, 0.164, 0.5908], ["N", 0.831, 0.496, 0.5884], ["N", 0.998, 0.8334, 0.588], ["N", 0.0019, 0.3304, 0.5889], ["Ga", 0.1697, 0.669, 0.5453], ["Ga", 0.3346, 0.0019, 0.5473], ["Ga", 0.1669, 0.1658, 0.5476], ["Ga", 0.3346, 0.5017, 0.5474], ["Ga", 0.4998, 0.8332, 0.5483], ["Ga", 0.5002, 0.3329, 0.5471], ["Ga", 0.6672, 0.6683, 0.5474], ["Ga", 0.833, 0.9991, 0.5482], ["Ga", 0.6665, 0.166, 0.5483], ["Ga", 0.8298, 0.4994, 0.546], ["Ga", 0.9993, 0.8338, 0.5467], ["Ga", 0.9999, 0.3293, 0.5461], ["N", 0.0, 0.5, 0.5335], ["N", 0.1667, 0.8333, 0.5335], ["N", 0.0, 0.0, 0.5335], ["N", 0.1667, 0.3333, 0.5335], ["N", 0.3333, 0.6667, 0.5335], ["N", 0.3333, 0.1667, 0.5335], ["N", 0.5, 0.5, 0.5335], ["N", 0.6667, 0.8333, 0.5335], ["N", 0.5, 0.0, 0.5335], ["N", 0.6667, 0.3333, 0.5335], ["N", 0.8333, 0.6667, 0.5335], ["N", 0.8333, 0.1667, 0.5335], ["Ga", 0.0, 0.5, 0.4914], ["Ga", 0.1667, 0.8333, 0.4914], ["Ga", 0.0, 0.0, 0.4914], ["Ga", 0.1667, 0.3333, 0.4914], ["Ga", 0.3333, 0.6667, 0.4914], ["Ga", 0.3333, 0.1667, 0.4914], ["Ga", 0.5, 0.5, 0.4914], ["Ga", 0.6667, 0.8333, 0.4914], ["Ga", 0.5, 0.0, 0.4914], ["Ga", 0.6667, 0.3333, 0.4914], ["Ga", 0.8333, 0.6667, 0.4914], ["Ga", 0.8333, 0.1667, 0.4914], ["N", 0.1667, 0.6667, 0.4776], ["N", 0.3333, 1.0, 0.4776], ["N", 0.1667, 0.1667, 0.4776], ["N", 0.3333, 0.5, 0.4776], ["N", 0.5, 0.8333, 0.4776], ["N", 0.5, 0.3333, 0.4776], ["N", 0.6667, 0.6667, 0.4776], ["N", 0.8333, 1.0, 0.4776], ["N", 0.6667, 0.1667, 0.4776], ["N", 0.8333, 0.5, 0.4776], ["N", 0.0, 0.8333, 0.4776], ["N", 1.0, 0.3333, 0.4776], ["Ga", 0.1667, 0.6667, 0.4356], ["Ga", 0.3333, 1.0, 0.4356], ["Ga", 0.1667, 0.1667, 0.4356], ["Ga", 0.3333, 0.5, 0.4356], ["Ga", 0.5, 0.8333, 0.4356], ["Ga", 0.5, 0.3333, 0.4356], ["Ga", 0.6667, 0.6667, 0.4356], ["Ga", 0.8333, 1.0, 0.4356], ["Ga", 0.6667, 0.1667, 0.4356], ["Ga", 0.8333, 0.5, 0.4356], ["Ga", 0.0, 0.8333, 0.4356], ["Ga", 1.0, 0.3333, 0.4356], ["N", 0.0, 0.5, 0.4218], ["N", 0.1667, 0.8333, 0.4218], ["N", 0.0, 0.0, 0.4218], ["N", 0.1667, 0.3333, 0.4218], ["N", 0.3333, 0.6667, 0.4218], ["N", 0.3333, 0.1667, 0.4218], ["N", 0.5, 0.5, 0.4218], ["N", 0.6667, 0.8333, 0.4218], ["N", 0.5, 0.0, 0.4218], ["N", 0.6667, 0.3333, 0.4218], ["N", 0.8333, 0.6667, 0.4218], ["N", 0.8333, 0.1667, 0.4218], ["Ga", 0.0, 0.5, 0.3798], ["Ga", 0.1667, 0.8333, 0.3798], ["Ga", 0.0, 0.0, 0.3798], ["Ga", 0.1667, 0.3333, 0.3798], ["Ga", 0.3333, 0.6667, 0.3798], ["Ga", 0.3333, 0.1667, 0.3798], ["Ga", 0.5, 0.5, 0.3798], ["Ga", 0.6667, 0.8333, 0.3798], ["Ga", 0.5, 0.0, 0.3798], ["Ga", 0.6667, 0.3333, 0.3798], ["Ga", 0.8333, 0.6667, 0.3798], ["Ga", 0.8333, 0.1667, 0.3798], ["N", 0.1667, 0.6667, 0.366], ["N", 0.3333, 1.0, 0.366], ["N", 0.1667, 0.1667, 0.366], ["N", 0.3333, 0.5, 0.366], ["N", 0.5, 0.8333, 0.366], ["N", 0.5, 0.3333, 0.366], ["N", 0.6667, 0.6667, 0.366], ["N", 0.8333, 1.0, 0.366], ["N", 0.6667, 0.1667, 0.366], ["N", 0.8333, 0.5, 0.366], ["N", 0.0, 0.8333, 0.366], ["N", 1.0, 0.3333, 0.366], ["H", 0.3333, 1.0, 0.3441], ["H", 0.1667, 0.1667, 0.3441], ["H", 0.3333, 0.5, 0.3441], ["H", 0.5, 0.8333, 0.3441], ["H", 0.6667, 0.6667, 0.3441], ["H", 0.6667, 0.1667, 0.3441], ["H", 0.8333, 0.5, 0.3441], ["H", 0.0, 0.8333, 0.3441], ["H", 1.0, 0.3333, 0.3441], ["Ga", 0.0036, 0.5008, 0.0021], ["Ga", 0.171, 0.8352, 0.9965], ["Ga", 0.9945, 0.9997, 0.0022], ["Ga", 0.1593, 0.3274, 0.9998], ["Ga", 0.3359, 0.6625, 0.9971], ["Ga", 0.3321, 0.1692, 0.9998], ["Ga", 0.5079, 0.5035, 0.9989], ["Ga", 0.6662, 0.8324, 0.0111], ["Ga", 0.5012, 0.9983, 0.9976], ["Ga", 0.6717, 0.3388, 0.9976], ["Ga", 0.8396, 0.67, 0.0028], ["Ga", 0.8318, 0.1716, 0.0014], ["N", 0.1738, 0.6702, 0.0128], ["N", 0.3352, 0.0005, 0.0119], ["N", 0.1644, 0.1653, 0.0143], ["N", 0.3343, 0.4958, 0.0121], ["N", 0.4973, 0.8312, 0.0137], ["N", 0.5026, 0.3356, 0.0129], ["N", 0.6707, 0.6671, 0.0151], ["N", 0.8297, 0.0034, 0.0162], ["N", 0.6621, 0.1673, 0.0132], ["N", 0.8354, 0.5006, 0.0146], ["N", 0.0064, 0.8371, 0.0142], ["N", 0.9994, 0.3336, 0.015], ["Ga", 0.1681, 0.6681, 0.0551], ["Ga", 0.3331, 0.9998, 0.0546], ["Ga", 0.1675, 0.1674, 0.056], ["Ga", 0.3334, 0.4995, 0.0548], ["Ga", 0.496, 0.8333, 0.0566], ["Ga", 0.5007, 0.3332, 0.0551], ["Ga", 0.6667, 0.6635, 0.0576], ["Ga", 0.8355, 0.0031, 0.0579], ["Ga", 0.6652, 0.1669, 0.0552], ["Ga", 0.833, 0.4985, 0.0562], ["Ga", 0.0023, 0.8341, 0.0559], ["Ga", 0.0005, 0.3336, 0.0565], ["N", 0.0, 0.5, 0.0696], ["N", 0.1667, 0.8333, 0.0696], ["N", 0.0, 0.0, 0.0696], ["N", 0.1667, 0.3333, 0.0696], ["N", 0.3333, 0.6667, 0.0696], ["N", 0.3333, 0.1667, 0.0696], ["N", 0.5, 0.5, 0.0696], ["N", 0.6667, 0.8333, 0.0696], ["N", 0.5, 0.0, 0.0696], ["N", 0.6667, 0.3333, 0.0696], ["N", 0.8333, 0.6667, 0.0696], ["N", 0.8333, 0.1667, 0.0696], ["Ga", 0.0, 0.5, 0.1116], ["Ga", 0.1667, 0.8333, 0.1116], ["Ga", 0.0, 0.0, 0.1116], ["Ga", 0.1667, 0.3333, 0.1116], ["Ga", 0.3333, 0.6667, 0.1116], ["Ga", 0.3333, 0.1667, 0.1116], ["Ga", 0.5, 0.5, 0.1116], ["Ga", 0.6667, 0.8333, 0.1116], ["Ga", 0.5, 0.0, 0.1116], ["Ga", 0.6667, 0.3333, 0.1116], ["Ga", 0.8333, 0.6667, 0.1116], ["Ga", 0.8333, 0.1667, 0.1116], ["N", 0.1667, 0.6667, 0.1254], ["N", 0.3333, 1.0, 0.1254], ["N", 0.1667, 0.1667, 0.1254], ["N", 0.3333, 0.5, 0.1254], ["N", 0.5, 0.8333, 0.1254], ["N", 0.5, 0.3333, 0.1254], ["N", 0.6667, 0.6667, 0.1254], ["N", 0.8333, 1.0, 0.1254], ["N", 0.6667, 0.1667, 0.1254], ["N", 0.8333, 0.5, 0.1254], ["N", 0.0, 0.8333, 0.1254], ["N", 1.0, 0.3333, 0.1254], ["Ga", 0.1667, 0.6667, 0.1675], ["Ga", 0.3333, 1.0, 0.1675], ["Ga", 0.1667, 0.1667, 0.1675], ["Ga", 0.3333, 0.5, 0.1675], ["Ga", 0.5, 0.8333, 0.1675], ["Ga", 0.5, 0.3333, 0.1675], ["Ga", 0.6667, 0.6667, 0.1675], ["Ga", 0.8333, 1.0, 0.1675], ["Ga", 0.6667, 0.1667, 0.1675], ["Ga", 0.8333, 0.5, 0.1675], ["Ga", 0.0, 0.8333, 0.1675], ["Ga", 1.0, 0.3333, 0.1675], ["N", 0.0, 0.5, 0.1812], ["N", 0.1667, 0.8333, 0.1812], ["N", 0.0, 0.0, 0.1812], ["N", 0.1667, 0.3333, 0.1812], ["N", 0.3333, 0.6667, 0.1812], ["N", 0.3333, 0.1667, 0.1812], ["N", 0.5, 0.5, 0.1812], ["N", 0.6667, 0.8333, 0.1812], ["N", 0.5, 0.0, 0.1812], ["N", 0.6667, 0.3333, 0.1812], ["N", 0.8333, 0.6667, 0.1812], ["N", 0.8333, 0.1667, 0.1812], ["Ga", 0.0, 0.5, 0.2233], ["Ga", 0.1667, 0.8333, 0.2233], ["Ga", 0.0, 0.0, 0.2233], ["Ga", 0.1667, 0.3333, 0.2233], ["Ga", 0.3333, 0.6667, 0.2233], ["Ga", 0.3333, 0.1667, 0.2233], ["Ga", 0.5, 0.5, 0.2233], ["Ga", 0.6667, 0.8333, 0.2233], ["Ga", 0.5, 0.0, 0.2233], ["Ga", 0.6667, 0.3333, 0.2233], ["Ga", 0.8333, 0.6667, 0.2233], ["Ga", 0.8333, 0.1667, 0.2233], ["N", 0.1667, 0.6667, 0.237], ["N", 0.3333, 1.0, 0.237], ["N", 0.1667, 0.1667, 0.237], ["N", 0.3333, 0.5, 0.237], ["N", 0.5, 0.8333, 0.237], ["N", 0.5, 0.3333, 0.237], ["N", 0.6667, 0.6667, 0.237], ["N", 0.8333, 1.0, 0.237], ["N", 0.6667, 0.1667, 0.237], ["N", 0.8333, 0.5, 0.237], ["N", 0.0, 0.8333, 0.237], ["N", 1.0, 0.3333, 0.237], ["H", 0.3333, 1.0, 0.259], ["H", 0.1667, 0.1667, 0.259], ["H", 0.3333, 0.5, 0.259], ["H", 0.5, 0.8333, 0.259], ["H", 0.6667, 0.6667, 0.259], ["H", 0.6667, 0.1667, 0.259], ["H", 0.8333, 0.5, 0.259], ["H", 0.0, 0.8333, 0.259], ["H", 1.0, 0.3333, 0.259], ["O", 0.0046, 0.9609, 0.7707], ["Ti", 0.9626, 0.5934, 0.8004], ["O", 0.0105, 0.9896, 0.6436], ["La", 0.0252, 0.6098, 0.6626], ["O", 0.7465, 0.7517, 0.8634], ["La", 0.6531, 0.0197, 0.6712], ["O", 0.7276, 0.9419, 0.7698], ["O", 0.5145, 0.6669, 0.715], ["O", 0.6772, 0.3501, 0.9583], ["O", 0.9458, 0.9877, 0.9647], ["O", 0.2191, 0.3832, 0.7025], ["O", 0.1233, 0.0651, 0.7116], ["Ti", 0.5771, 0.806, 0.7467], ["O", 0.9992, 0.1837, 0.8002], ["O", 0.8602, 0.652, 0.6409], ["O", 0.3989, 0.9944, 0.8941], ["Ti", 0.5532, 0.7101, 0.8674], ["La", 0.3829, 0.5465, 0.6672], ["O", 0.7198, 0.9634, 0.8356], ["O", 0.4187, 0.7483, 0.7653], ["O", 0.8232, 0.1688, 0.9623], ["Ti", 0.4285, 0.1142, 0.7925], ["N", 0.8192, 0.5923, 0.8213], ["O", 0.5704, 0.1254, 0.7666], ["O", 0.4611, 0.1245, 0.7065], ["Ti", 0.0982, 0.3866, 0.7877], ["O", 0.5557, 0.3059, 0.8098], ["O", 0.675, 0.4359, 0.8684], ["La", 0.5892, 0.0259, 0.8676], ["O", 0.3834, 0.72, 0.8605], ["O", 0.5272, 0.4075, 0.7535], ["N", 0.4219, 0.0053, 0.8214], ["O", 0.6582, 0.8343, 0.6452], ["Ti", 0.7142, 0.3901, 0.8314], ["La", 0.2312, 0.5742, 0.7302], ["Ti", 0.527, 0.3535, 0.6595], ["O", 0.3664, 0.6587, 0.9583], ["O", 0.5445, 0.5372, 0.9596], ["Ti", 0.4446, 0.0032, 0.7335], ["O", 0.0058, 0.9555, 0.8307], ["La", 0.9245, 0.0836, 0.7399], ["Ti", 0.9946, 0.6531, 0.9471], ["O", 0.6387, 0.6795, 0.7617], ["O", 0.0769, 0.2298, 0.8926], ["N", 0.4774, 0.5483, 0.89], ["O", 0.1949, 0.3548, 0.6408], ["Ti", 0.0822, 0.0732, 0.8011], ["O", 0.0163, 0.5242, 0.7105], ["La", 0.3312, 0.768, 0.9209], ["Ti", 0.4907, 0.3963, 0.875], ["La", 0.4215, 0.4371, 0.7997], ["O", 0.2929, 0.8385, 0.7168], ["O", 0.3569, 0.3318, 0.8465], ["Ti", 0.6015, 0.5578, 0.7288], ["O", 0.1113, 0.5543, 0.7727], ["O", 0.2707, 0.6403, 0.6431], ["N", 0.3976, 0.26, 0.9005], ["La", 0.1069, 0.0075, 0.9344], ["O", 0.0374, 0.7907, 0.6889], ["O", 0.2738, 0.1603, 0.8001], ["N", 0.1563, 0.8216, 0.9544], ["O", 0.9016, 0.2671, 0.7538], ["La", 0.9661, 0.322, 0.9279], ["O", 0.0071, 0.5074, 0.962], ["O", 0.132, 0.314, 0.9604], ["O", 0.0911, 0.9433, 0.8843], ["O", 0.4711, 0.9932, 0.644], ["La", 0.0494, 0.1862, 0.6698], ["O", 0.3089, 0.0099, 0.7592], ["La", 0.2904, 0.0792, 0.8609], ["O", 0.5811, 0.9507, 0.7231], ["O", 0.5301, 0.6516, 0.8251], ["La", 0.0857, 0.8386, 0.7366], ["La", 0.7474, 0.1357, 0.7988], ["O", 0.8533, 0.6721, 0.963], ["La", 0.7181, 0.9549, 0.9425], ["N", 0.5306, 0.497, 0.6412], ["La", 0.505, 0.175, 0.9347], ["La", 0.22, 0.4361, 0.867], ["La", 0.3337, 0.428, 0.9364], ["La", 0.2681, 0.9786, 0.6699], ["O", 0.1875, 0.526, 0.9091], ["O", 0.846, 0.8687, 0.9161], ["O", 0.2253, 0.3744, 0.763], ["La", 0.713, 0.6296, 0.9225], ["O", 0.6712, 0.3339, 0.6447], ["O", 0.8526, 0.1744, 0.6445], ["O", 0.8641, 0.3972, 0.8001], ["O", 0.5057, 0.9765, 0.9576], ["O", 0.7659, 0.6043, 0.7143], ["La", 0.3249, 0.7344, 0.8139], ["La", 0.8294, 0.7943, 0.6716], ["O", 0.494, 0.4105, 0.6964], ["O", 0.3601, 0.1966, 0.6444], ["La", 0.3182, 0.2545, 0.728], ["O", 0.1024, 0.7047, 0.8268], ["N", 0.2149, 0.47, 0.8167], ["La", 0.7563, 0.7873, 0.8075], ["O", 0.5798, 0.8364, 0.8983], ["O", 0.838, 0.0004, 0.6959], ["O", 0.161, 0.8123, 0.6383], ["O", 0.7785, 0.1115, 0.9035], ["La", 0.8363, 0.4278, 0.7418], ["O", 0.7304, 0.2395, 0.8436], ["La", 0.9498, 0.7186, 0.8635], ["O", 0.9314, 0.6473, 0.7652], ["O", 0.3205, 0.1757, 0.9601], ["O", 0.9292, 0.6233, 0.9102], ["La", 0.8971, 0.0115, 0.875]]}, "structure_after_r2scan": {"lattice_angstrom": [[9.567, 5.524, 0.0], [-9.567, 5.524, 0.0], [0.0, 0.0, 46.527]], "sites_fractional": [["Ga", 0.0001, 0.4974, 0.5923], ["Ga", 0.164, 0.8336, 0.6], ["Ga", 0.0002, 0.9972, 0.604], ["Ga", 0.1745, 0.3384, 0.6024], ["Ga", 0.3243, 0.6658, 0.605], ["Ga", 0.3356, 0.1727, 0.6036], ["Ga", 0.5059, 0.5028, 0.6019], ["Ga", 0.6623, 0.8322, 0.605], ["Ga", 0.4924, 0.9978, 0.6049], ["Ga", 0.6667, 0.33, 0.6046], ["Ga", 0.8346, 0.6652, 0.6024], ["Ga", 0.8339, 0.1655, 0.6052], ["N", 0.1651, 0.6666, 0.5868], ["N", 0.3319, 0.0041, 0.5892], ["N", 0.1669, 0.1666, 0.5896], ["N", 0.3382, 0.5063, 0.5889], ["N", 0.4944, 0.8315, 0.5907], ["N", 0.5033, 0.3331, 0.5886], ["N", 0.6713, 0.6717, 0.589], ["N", 0.8324, 0.999, 0.5904], ["N", 0.666, 0.1636, 0.5907], ["N", 0.8304, 0.4952, 0.5884], ["N", 0.9975, 0.8328, 0.588], ["N", 0.0011, 0.33, 0.589], ["Ga", 0.1696, 0.6691, 0.5454], ["Ga", 0.3346, 0.002, 0.5474], ["Ga", 0.1669, 0.1658, 0.5477], ["Ga", 0.3346, 0.5017, 0.5475], ["Ga", 0.4996, 0.8332, 0.5485], ["Ga", 0.5001, 0.3328, 0.5473], ["Ga", 0.6671, 0.6683, 0.5475], ["Ga", 0.8329, 0.9991, 0.5484], ["Ga", 0.6663, 0.1659, 0.5485], ["Ga", 0.8297, 0.4993, 0.5461], ["Ga", 0.9993, 0.8339, 0.5469], ["Ga", 0.9998, 0.3292, 0.5464], ["N", 0.0, 0.5, 0.5335], ["N", 0.1667, 0.8333, 0.5335], ["N", 0.0, 0.0, 0.5335], ["N", 0.1667, 0.3333, 0.5335], ["N", 0.3333, 0.6667, 0.5335], ["N", 0.3333, 0.1667, 0.5335], ["N", 0.5, 0.5, 0.5335], ["N", 0.6667, 0.8333, 0.5335], ["N", 0.5, 0.0, 0.5335], ["N", 0.6667, 0.3333, 0.5335], ["N", 0.8333, 0.6667, 0.5335], ["N", 0.8333, 0.1667, 0.5335], ["Ga", 0.0, 0.5, 0.4914], ["Ga", 0.1667, 0.8333, 0.4914], ["Ga", 0.0, 0.0, 0.4914], ["Ga", 0.1667, 0.3333, 0.4914], ["Ga", 0.3333, 0.6667, 0.4914], ["Ga", 0.3333, 0.1667, 0.4914], ["Ga", 0.5, 0.5, 0.4914], ["Ga", 0.6667, 0.8333, 0.4914], ["Ga", 0.5, 0.0, 0.4914], ["Ga", 0.6667, 0.3333, 0.4914], ["Ga", 0.8333, 0.6667, 0.4914], ["Ga", 0.8333, 0.1667, 0.4914], ["N", 0.1667, 0.6667, 0.4776], ["N", 0.3333, 1.0, 0.4776], ["N", 0.1667, 0.1667, 0.4776], ["N", 0.3333, 0.5, 0.4776], ["N", 0.5, 0.8333, 0.4776], ["N", 0.5, 0.3333, 0.4776], ["N", 0.6667, 0.6667, 0.4776], ["N", 0.8333, 1.0, 0.4776], ["N", 0.6667, 0.1667, 0.4776], ["N", 0.8333, 0.5, 0.4776], ["N", 0.0, 0.8333, 0.4776], ["N", 1.0, 0.3333, 0.4776], ["Ga", 0.1667, 0.6667, 0.4356], ["Ga", 0.3333, 1.0, 0.4356], ["Ga", 0.1667, 0.1667, 0.4356], ["Ga", 0.3333, 0.5, 0.4356], ["Ga", 0.5, 0.8333, 0.4356], ["Ga", 0.5, 0.3333, 0.4356], ["Ga", 0.6667, 0.6667, 0.4356], ["Ga", 0.8333, 1.0, 0.4356], ["Ga", 0.6667, 0.1667, 0.4356], ["Ga", 0.8333, 0.5, 0.4356], ["Ga", 0.0, 0.8333, 0.4356], ["Ga", 1.0, 0.3333, 0.4356], ["N", 0.0, 0.5, 0.4218], ["N", 0.1667, 0.8333, 0.4218], ["N", 0.0, 0.0, 0.4218], ["N", 0.1667, 0.3333, 0.4218], ["N", 0.3333, 0.6667, 0.4218], ["N", 0.3333, 0.1667, 0.4218], ["N", 0.5, 0.5, 0.4218], ["N", 0.6667, 0.8333, 0.4218], ["N", 0.5, 0.0, 0.4218], ["N", 0.6667, 0.3333, 0.4218], ["N", 0.8333, 0.6667, 0.4218], ["N", 0.8333, 0.1667, 0.4218], ["Ga", 0.0, 0.5, 0.3798], ["Ga", 0.1667, 0.8333, 0.3798], ["Ga", 0.0, 0.0, 0.3798], ["Ga", 0.1667, 0.3333, 0.3798], ["Ga", 0.3333, 0.6667, 0.3798], ["Ga", 0.3333, 0.1667, 0.3798], ["Ga", 0.5, 0.5, 0.3798], ["Ga", 0.6667, 0.8333, 0.3798], ["Ga", 0.5, 0.0, 0.3798], ["Ga", 0.6667, 0.3333, 0.3798], ["Ga", 0.8333, 0.6667, 0.3798], ["Ga", 0.8333, 0.1667, 0.3798], ["N", 0.1667, 0.6667, 0.366], ["N", 0.3333, 1.0, 0.366], ["N", 0.1667, 0.1667, 0.366], ["N", 0.3333, 0.5, 0.366], ["N", 0.5, 0.8333, 0.366], ["N", 0.5, 0.3333, 0.366], ["N", 0.6667, 0.6667, 0.366], ["N", 0.8333, 1.0, 0.366], ["N", 0.6667, 0.1667, 0.366], ["N", 0.8333, 0.5, 0.366], ["N", 0.0, 0.8333, 0.366], ["N", 1.0, 0.3333, 0.366], ["H", 0.3333, 1.0, 0.3441], ["H", 0.1667, 0.1667, 0.3441], ["H", 0.3333, 0.5, 0.3441], ["H", 0.5, 0.8333, 0.3441], ["H", 0.6667, 0.6667, 0.3441], ["H", 0.6667, 0.1667, 0.3441], ["H", 0.8333, 0.5, 0.3441], ["H", 0.0, 0.8333, 0.3441], ["H", 1.0, 0.3333, 0.3441], ["Ga", 0.0027, 0.5005, 0.0019], ["Ga", 0.1706, 0.835, 0.9961], ["Ga", 0.9941, 0.9987, 0.002], ["Ga", 0.1589, 0.3272, 0.9998], ["Ga", 0.3356, 0.6624, 0.9969], ["Ga", 0.3317, 0.1692, 0.9997], ["Ga", 0.5073, 0.5032, 0.9986], ["Ga", 0.667, 0.8328, 0.0107], ["Ga", 0.5007, 0.998, 0.9979], ["Ga", 0.6705, 0.3374, 0.9974], ["Ga", 0.8389, 0.6693, 0.0023], ["Ga", 0.8315, 0.1709, 0.0014], ["N", 0.1732, 0.6699, 0.0128], ["N", 0.3347, 0.0004, 0.0121], ["N", 0.1639, 0.1649, 0.0144], ["N", 0.3342, 0.4958, 0.0123], ["N", 0.4976, 0.8308, 0.0139], ["N", 0.5023, 0.3356, 0.013], ["N", 0.6705, 0.667, 0.015], ["N", 0.8303, 0.0036, 0.0164], ["N", 0.6622, 0.1669, 0.0136], ["N", 0.8346, 0.5001, 0.0145], ["N", 0.0056, 0.8359, 0.0142], ["N", 0.9993, 0.3339, 0.0151], ["Ga", 0.1681, 0.6682, 0.0548], ["Ga", 0.3328, 0.9996, 0.0545], ["Ga", 0.1673, 0.1673, 0.0558], ["Ga", 0.3332, 0.4993, 0.0546], ["Ga", 0.496, 0.8333, 0.0564], ["Ga", 0.5007, 0.3333, 0.0549], ["Ga", 0.6668, 0.6636, 0.0573], ["Ga", 0.8354, 0.0031, 0.0578], ["Ga", 0.6651, 0.167, 0.0551], ["Ga", 0.8328, 0.4985, 0.0559], ["Ga", 0.0023, 0.8339, 0.0557], ["Ga", 0.0005, 0.3338, 0.0563], ["N", 0.0, 0.5, 0.0696], ["N", 0.1667, 0.8333, 0.0696], ["N", 0.0, 0.0, 0.0696], ["N", 0.1667, 0.3333, 0.0696], ["N", 0.3333, 0.6667, 0.0696], ["N", 0.3333, 0.1667, 0.0696], ["N", 0.5, 0.5, 0.0696], ["N", 0.6667, 0.8333, 0.0696], ["N", 0.5, 0.0, 0.0696], ["N", 0.6667, 0.3333, 0.0696], ["N", 0.8333, 0.6667, 0.0696], ["N", 0.8333, 0.1667, 0.0696], ["Ga", 0.0, 0.5, 0.1116], ["Ga", 0.1667, 0.8333, 0.1116], ["Ga", 0.0, 0.0, 0.1116], ["Ga", 0.1667, 0.3333, 0.1116], ["Ga", 0.3333, 0.6667, 0.1116], ["Ga", 0.3333, 0.1667, 0.1116], ["Ga", 0.5, 0.5, 0.1116], ["Ga", 0.6667, 0.8333, 0.1116], ["Ga", 0.5, 0.0, 0.1116], ["Ga", 0.6667, 0.3333, 0.1116], ["Ga", 0.8333, 0.6667, 0.1116], ["Ga", 0.8333, 0.1667, 0.1116], ["N", 0.1667, 0.6667, 0.1254], ["N", 0.3333, 1.0, 0.1254], ["N", 0.1667, 0.1667, 0.1254], ["N", 0.3333, 0.5, 0.1254], ["N", 0.5, 0.8333, 0.1254], ["N", 0.5, 0.3333, 0.1254], ["N", 0.6667, 0.6667, 0.1254], ["N", 0.8333, 1.0, 0.1254], ["N", 0.6667, 0.1667, 0.1254], ["N", 0.8333, 0.5, 0.1254], ["N", 0.0, 0.8333, 0.1254], ["N", 1.0, 0.3333, 0.1254], ["Ga", 0.1667, 0.6667, 0.1675], ["Ga", 0.3333, 1.0, 0.1675], ["Ga", 0.1667, 0.1667, 0.1675], ["Ga", 0.3333, 0.5, 0.1675], ["Ga", 0.5, 0.8333, 0.1675], ["Ga", 0.5, 0.3333, 0.1675], ["Ga", 0.6667, 0.6667, 0.1675], ["Ga", 0.8333, 1.0, 0.1675], ["Ga", 0.6667, 0.1667, 0.1675], ["Ga", 0.8333, 0.5, 0.1675], ["Ga", 0.0, 0.8333, 0.1675], ["Ga", 1.0, 0.3333, 0.1675], ["N", 0.0, 0.5, 0.1812], ["N", 0.1667, 0.8333, 0.1812], ["N", 0.0, 0.0, 0.1812], ["N", 0.1667, 0.3333, 0.1812], ["N", 0.3333, 0.6667, 0.1812], ["N", 0.3333, 0.1667, 0.1812], ["N", 0.5, 0.5, 0.1812], ["N", 0.6667, 0.8333, 0.1812], ["N", 0.5, 0.0, 0.1812], ["N", 0.6667, 0.3333, 0.1812], ["N", 0.8333, 0.6667, 0.1812], ["N", 0.8333, 0.1667, 0.1812], ["Ga", 0.0, 0.5, 0.2233], ["Ga", 0.1667, 0.8333, 0.2233], ["Ga", 0.0, 0.0, 0.2233], ["Ga", 0.1667, 0.3333, 0.2233], ["Ga", 0.3333, 0.6667, 0.2233], ["Ga", 0.3333, 0.1667, 0.2233], ["Ga", 0.5, 0.5, 0.2233], ["Ga", 0.6667, 0.8333, 0.2233], ["Ga", 0.5, 0.0, 0.2233], ["Ga", 0.6667, 0.3333, 0.2233], ["Ga", 0.8333, 0.6667, 0.2233], ["Ga", 0.8333, 0.1667, 0.2233], ["N", 0.1667, 0.6667, 0.237], ["N", 0.3333, 1.0, 0.237], ["N", 0.1667, 0.1667, 0.237], ["N", 0.3333, 0.5, 0.237], ["N", 0.5, 0.8333, 0.237], ["N", 0.5, 0.3333, 0.237], ["N", 0.6667, 0.6667, 0.237], ["N", 0.8333, 1.0, 0.237], ["N", 0.6667, 0.1667, 0.237], ["N", 0.8333, 0.5, 0.237], ["N", 0.0, 0.8333, 0.237], ["N", 1.0, 0.3333, 0.237], ["H", 0.3333, 1.0, 0.259], ["H", 0.1667, 0.1667, 0.259], ["H", 0.3333, 0.5, 0.259], ["H", 0.5, 0.8333, 0.259], ["H", 0.6667, 0.6667, 0.259], ["H", 0.6667, 0.1667, 0.259], ["H", 0.8333, 0.5, 0.259], ["H", 0.0, 0.8333, 0.259], ["H", 1.0, 0.3333, 0.259], ["O", 0.9955, 0.9532, 0.7705], ["Ti", 0.9529, 0.5872, 0.8003], ["O", 0.0096, 0.9882, 0.6435], ["La", 0.0203, 0.608, 0.6626], ["O", 0.7401, 0.7485, 0.8638], ["La", 0.6484, 0.0146, 0.6712], ["O", 0.7196, 0.9345, 0.7693], ["O", 0.5031, 0.6633, 0.7156], ["O", 0.6722, 0.3432, 0.9584], ["O", 0.9415, 0.9813, 0.9649], ["O", 0.2117, 0.3786, 0.7027], ["O", 0.12, 0.0635, 0.7112], ["Ti", 0.5643, 0.8028, 0.747], ["O", 0.9943, 0.1782, 0.7986], ["O", 0.8542, 0.6479, 0.6408], ["O", 0.3926, 0.9907, 0.894], ["Ti", 0.5455, 0.7051, 0.8673], ["La", 0.377, 0.543, 0.6679], ["O", 0.7123, 0.9589, 0.8351], ["O", 0.4053, 0.7552, 0.7646], ["O", 0.8232, 0.1673, 0.9627], ["Ti", 0.4192, 0.1048, 0.7926], ["N", 0.8105, 0.589, 0.8209], ["O", 0.5615, 0.1195, 0.767], ["O", 0.4479, 0.1185, 0.7074], ["Ti", 0.0995, 0.3823, 0.7874], ["O", 0.5447, 0.2992, 0.8112], ["O", 0.6727, 0.4348, 0.8684], ["La", 0.5837, 0.0247, 0.867], ["O", 0.372, 0.71, 0.8615], ["O", 0.5315, 0.4021, 0.7529], ["N", 0.4126, 0.9975, 0.8222], ["O", 0.6533, 0.8314, 0.6449], ["Ti", 0.7081, 0.3857, 0.8309], ["La", 0.2183, 0.5689, 0.7304], ["Ti", 0.5236, 0.3537, 0.6593], ["O", 0.3651, 0.6589, 0.9583], ["O", 0.5425, 0.5367, 0.9596], ["Ti", 0.4312, 0.9926, 0.7336], ["O", 0.0033, 0.9544, 0.831], ["La", 0.9184, 0.0794, 0.7398], ["Ti", 0.9943, 0.6534, 0.9466], ["O", 0.6102, 0.6648, 0.7641], ["O", 0.0725, 0.222, 0.8947], ["N", 0.474, 0.5445, 0.8905], ["O", 0.1928, 0.3509, 0.6409], ["Ti", 0.0765, 0.0677, 0.8005], ["O", 0.0037, 0.5234, 0.7108], ["La", 0.3288, 0.7618, 0.9196], ["Ti", 0.4871, 0.3935, 0.8744], ["La", 0.4204, 0.4338, 0.7993], ["O", 0.2817, 0.8335, 0.7157], ["O", 0.3481, 0.3257, 0.8469], ["Ti", 0.5936, 0.5584, 0.7297], ["O", 0.1072, 0.5488, 0.7738], ["O", 0.2671, 0.6356, 0.6428], ["N", 0.3962, 0.259, 0.9006], ["La", 0.1041, 0.0124, 0.9338], ["O", 0.0304, 0.7893, 0.6879], ["O", 0.2679, 0.1559, 0.7993], ["N", 0.1549, 0.8225, 0.9543], ["O", 0.8919, 0.2623, 0.7527], ["La", 0.963, 0.3198, 0.9279], ["O", 0.0031, 0.5062, 0.9622], ["O", 0.1309, 0.3112, 0.9607], ["O", 0.0846, 0.9395, 0.8847], ["O", 0.4698, 0.9933, 0.644], ["La", 0.0471, 0.1827, 0.67], ["O", 0.2976, 0.9968, 0.7599], ["La", 0.282, 0.0758, 0.8605], ["O", 0.5725, 0.9465, 0.7226], ["O", 0.5222, 0.6462, 0.8261], ["La", 0.073, 0.8295, 0.7359], ["La", 0.7402, 0.1316, 0.7979], ["O", 0.8508, 0.6677, 0.9628], ["La", 0.7115, 0.9547, 0.9417], ["N", 0.5268, 0.4977, 0.6414], ["La", 0.5004, 0.1692, 0.9343], ["La", 0.214, 0.43, 0.867], ["La", 0.3315, 0.4223, 0.936], ["La", 0.2623, 0.9772, 0.6702], ["O", 0.1808, 0.5202, 0.9094], ["O", 0.8401, 0.8669, 0.9162], ["O", 0.2278, 0.3746, 0.763], ["La", 0.7104, 0.628, 0.9217], ["O", 0.6679, 0.3344, 0.6447], ["O", 0.8489, 0.1735, 0.6447], ["O", 0.8475, 0.3922, 0.7986], ["O", 0.5036, 0.9755, 0.9583], ["O", 0.7638, 0.6257, 0.7161], ["La", 0.3139, 0.7266, 0.8141], ["La", 0.8224, 0.7904, 0.6717], ["O", 0.4938, 0.4117, 0.6964], ["O", 0.3578, 0.1963, 0.6443], ["La", 0.3162, 0.2503, 0.7281], ["O", 0.0922, 0.6941, 0.8275], ["N", 0.2111, 0.4626, 0.8171], ["La", 0.7473, 0.7834, 0.8074], ["O", 0.5749, 0.8359, 0.8979], ["O", 0.8337, 0.9964, 0.6955], ["O", 0.1598, 0.8103, 0.6382], ["O", 0.7714, 0.1123, 0.9036], ["La", 0.8184, 0.4188, 0.7424], ["O", 0.7314, 0.2394, 0.8432], ["La", 0.9439, 0.7149, 0.863], ["O", 0.9243, 0.6415, 0.7652], ["O", 0.319, 0.1751, 0.9603], ["O", 0.9292, 0.6215, 0.9099], ["La", 0.8906, 0.0068, 0.8747]]}, "definitions": "The barrier for holes is the channel's valence edge less the insulator's, and that for electrons is the insulator's conduction edge less the channel's. By our own rule, the glass's valence edge passes over one filled level for every 20 anions, which in oxides usually puts it 0.2 to 0.7 eV under the highest, and with nitrogen can put it further. Its conduction edge passes over up to as many empty levels that are spread over fewer than ten atoms.", "run_times": ["r²SCAN and HSE06 on the channel's crystal (4 atoms): 11 s on 16 vCPUs (Intel Xeon).", "melt, quench and vibrations of the glass with PET-MAD, 6 runs (95 atoms): 1,873 to 1,937 s each on 4 vCPUs (AMD EPYC).", "r²SCAN relaxation of the glass in the DFT code, 6 runs (95 atoms): 375 to 842 s each on 16 vCPUs (Intel Xeon).", "levels of the glass in the DFT code, once with HSE06 and twice with dielectric-dependent PBE0, 6 runs (95 atoms): 301 to 638 s each on 16 vCPUs (AMD EPYC, Intel Xeon).", "melt and quench of the insulator on the channel with PET-MAD, 10 runs (277 atoms): 719 to 3,154 s each on 16 vCPUs (AMD EPYC, Intel Xeon).", "r²SCAN relaxation of the stack in the DFT code, 10 runs (367 atoms): 475 to 1,443 s each on 16 vCPUs (AMD EPYC, Intel Xeon)."]}